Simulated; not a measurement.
{"formula": "Ca2Ga2SiO6(OH)2", "space_group": "I-42m", "property": "second-order optical susceptibility", "method": {"name": "r²SCAN perturbation theory to third order, for the electrons at low frequency with the ions held", "program": "The DFT code, with our own scripts for the figures over directions", "known_error": "In our tests on 17 crystals with gaps over 1.5 eV in r²SCAN, a main entry was typically 15% from the one measured with infrared light and at worst 3 times it, in NaNO₂, and small entries were far rougher."}, "notes": ["The response has local fields but no excitons, and keeps r²SCAN's own gap, which is about 4.4 eV on its k-mesh, though a mesh can miss the band edges.", "d is half of χ⁽²⁾, in Voigt's notation with x, y and z along a, b and c. Symmetry, and Kleinman's at low frequency, gives the entries that aren't listed, and all change sign in the inverted crystal.", "A powder's d is Kurtz and Perry's root mean square over orientations, which ignores phase matching. The largest d is a size, without its sign.", "Miller's ratio is the powder's d over the cube of the mean linear susceptibility.", "The groups that contain hydrogen are held in one orientation here. In a real crystal such groups often turn or are disordered, which can average their share of the effect away.", "A direction in square brackets is a lattice vector's.", "The remaining notes are on the crystal's structure and ground state.", "The gap in r²SCAN is typically 20 to 30% too narrow, by our tests."], "structure": {"cell": {"a": 8.935, "c": 8.91}, "sites": [["Ca", "8i", 0.1399, 0.1399, 0.3576], ["Ga", "8f", 0.2559, 0, 0], ["H", "8i", 0.1845, 0.1845, 0.6591], ["Si", "4d", 0, 0.5, 0.25], ["O", "8i", 0.1145, 0.1145, 0.6172], ["O", "8i", 0.1497, 0.1497, 0.0896], ["O", "16j", 0.0867, 0.3763, 0.8536]], "relaxed_in": "r²SCAN", "starting_structure": "a calculated one from the Materials Project"}, "values": {"powder_d_pm_per_V": 0.68, "largest_d_with_pump_and_harmonic_polarised_alike_pm_per_V": 0.92, "light_polarised_for_that_d": "along [111]", "d_pm_per_V": {"d14": -0.8}, "refractive_indices_for_light_polarised": {"across c": 1.697, "along c": 1.696}, "miller_ratio_pm_per_V": 0.102}, "ground_state": {"method": "r²SCAN", "program": "dft", "energy_above_hull_meV_per_atom": 0, "magnetic_order": "none"}, "notes_on_the_results": {"notes": ["The remaining notes are on the crystal's structure and ground state.", "The crystal's relaxation began in space group I-4 with 30 atoms in the primitive cell, and ended within 0.03 Å of the higher symmetry of space group I-42m."]}, "run_times": {"this_property": ["r²SCAN DFPT Raman tensors and χ⁽²⁾ with their ground state (30 atoms, 2×2×2 k-mesh, 3×3×3 k-mesh for the density and further k-points of its own for the field's response): 95 s on 16 vCPUs (AMD EPYC)."]}}